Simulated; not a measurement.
{"formula": "Ta4CN3", "space_group": "Pm-3m", "property": "phonon-limited electrical resistivity", "method": {"name": "An attempt at harmonic phonons and their coupling to the electrons by linear response in r²SCAN, without spin–orbit coupling", "program": "dft", "known_error": "In our tests, several metals that have been made had an imaginary phonon in PBEsol, and of the 48 that didn't, three had one in r²SCAN."}, "structure": {"cell": {"a": 4.412}, "sites": [["Ta", "1a", 0, 0, 0], ["Ta", "3c", 0, 0.5, 0.5], ["C", "1b", 0.5, 0.5, 0.5], ["N", "3d", 0.5, 0, 0]], "relaxed_in": "r²SCAN", "starting_structure": "an ordered model of a disordered alloy, made by putting other elements into a structure from the Materials Project or the Crystallography Open Database and relaxing it with the learned potential PET-OMat"}, "values": {"resistivity_300K_microohm_cm": null}, "ground_state": {"method": "r²SCAN", "program": "dft", "energy_above_hull_meV_per_atom": 284, "magnetic_order": "none"}, "notes_on_the_results": {"notes": ["No value is given. In r²SCAN it has an imaginary harmonic phonon, of 25.7i meV at Γ. The crystal may distort, or be held by its atoms' own motion, or the functional may be wrong. Over the three modes of that frequency, N has 74% of the atoms' mean square displacement and Ta 23%. Of the mean square motion between N and its nearest neighbours (Ta), 5% is along the bonds and the rest across them. The run stops at the first phonon past about 2.5i meV, so any that it hadn't reached may be more strongly imaginary. Spin–orbit coupling is left out, which may matter with Ta."]}, "run_times": {"this_property": ["r²SCAN single point, 2 runs (8 atoms): 6 s (5×5×5 k-mesh) and 6 s (11×11×11 k-mesh) on 4 vCPUs (AMD EPYC).", "r²SCAN relaxation (8 atoms, 500 k-points, 4 steps): 6 s on 4 vCPUs (AMD EPYC).", "r²SCAN DFPT electron–phonon coupling with its ground state, Boltzmann resistivity and Eliashberg equations, stopped early after an imaginary phonon (8 atoms, 9×9×9 k-mesh, 3×3×3 q-mesh): 97 s on 60 vCPUs (Intel Xeon).", "Together these used 98 vCPU-minutes."]}}